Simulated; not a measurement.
{"formula": "Pt2AgAu", "space_group": "R-3m", "property": "electric field gradients and quadrupole couplings", "method": {"name": "r²SCAN", "program": "dft", "known_error": "These runs use's own PAW data, which differ from the ground state's."}, "notes": ["The gradients are for atoms at rest. Vzz is the tensor's principal value of largest size. A coupling is the size of eQVzz/h, for the isotope's tabulated quadrupole moment Q (Stone, IAEA, INDC(NDS)-0833, 2021).", "Spin–orbit coupling is left out, which can move the gradients at and beside Pt and Au. In our tests it moved some heavy elements' by next to nothing, and Bi's in Bi₂Se₃ by over half.", "We haven't compared a gradient at Pt with measurement, so the known error doesn't cover it."], "caution": "Some of these results are doubtful; see the notes after them.", "structure": {"cell": {"a": 2.803, "c": 28.529}, "sites": [["Pt", "6c", 0, 0, 0.2506], ["Ag", "3a", 0, 0, 0], ["Au", "3b", 0, 0, 0.5]], "relaxed_in": "r²SCAN", "starting_structure": "a calculated one from the Alexandria database"}, "values": {"sites": {"Pt": {"Vzz_1e21_V_per_m2": -6.15, "asymmetry": 0.0}, "Ag": {"Vzz_1e21_V_per_m2": -5.16, "asymmetry": 0.0}, "Au": {"Vzz_1e21_V_per_m2": -2.09, "asymmetry": 0.0, "Vzz_axis": "along c", "isotope": "197Au", "quadrupole_coupling_size_MHz": 27.6, "highest_NQR_line_MHz": 13.8}}}, "ground_state": {"method": "r²SCAN", "program": "dft", "energy_above_hull_meV_per_atom": 20, "magnetic_order": "none"}, "notes_on_the_results": {"notes": ["By Löwdin's projections in the DFT code, Au's d orbitals hold 9.74 electrons, and dxy + dx²−y² − (dxz + dyz)/2 − dz² is +0.01, with z along the axis of Vzz. These counts move charge from anions to cations, so they compare only between sites with like neighbours, and to about 0.03 electron. A positive imbalance makes Vzz more positive, but uneven p orbitals, which aren't counted, often outweigh it.", "The gradient at Pt is what is left of large parts that cancel.", "The gradient at Au is less sure than the known error says. Those of linear gold(I) were 11 to 38% too small, and those of square-planar gold(III) up to 1.9 mm/s off, most of all where the measured one is near zero.", "At Pt and Ag, a coarser mesh of k-points may change the gradient by up to a quarter, or by 0.04 × 10²¹ V/m² where it is small.", "The remaining notes are on the crystal's structure and ground state.", "Another structure of this formula, one from our own calculations in space group P2/m, lies 20 meV per atom below the crystal."]}, "run_times": {"this_property": ["r²SCAN single point with electric field gradients (4 atoms, 16,000 k-points): 97 s on 4 vCPUs (Intel Xeon).", "r²SCAN single point with electric field gradients on a coarser k-mesh as a check (4 atoms, 6,912 k-points): 41 s on 4 vCPUs (Intel Xeon).", "r²SCAN single point (4 atoms, 3,456 k-points): 26 s on 4 vCPUs (AMD EPYC).", "Together these used 11 vCPU-minutes."]}}